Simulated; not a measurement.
{"material": "amorphous Sb₃₂Ge₂₅Ga₁₃Se₃₀", "nominal_atomic_percent": {"Ga": 13.0, "Ge": 25.0, "Sb": 32.0, "Se": 30.0}, "how_its_cells_were_made": "A learned potential (a NEP) cooled 6 melts of about 100 atoms (starting temperature 1200 K) at 0.7 K/ps, under 0.3 GPa, and another, PET-MAD, annealed them. VASP, in r²SCAN+rVV10 without spin, then relaxed each glass's atoms and volume at 0 K. The melts were cooled under a load, which was chosen to bring six trial glasses near their measured densities. So fast a quench leaves more disorder than a real glass has, and the composition may really crystallise or unmix.", "cells": 6, "density": {"method": "The volume that VASP's r²SCAN+rVV10 gave after the learned potential's quench.", "known_error": "It was about 4% under the measured density in 32 chalcogenide glasses and films.", "g_per_cm3": 5.4}, "thermal_conductivity": {"method": "Calculated by the harmonic theory of Allen and Feldman, in r²SCAN+rVV10 without spin, by our plane-wave PAW DFT code. That relaxed each cell's atoms again at its volume, to 0.003 eV/Å, and found its force constants by perturbation theory, at 420 eV and Γ. They were interpolated to 4×4×4 wavevectors. The long-ranged forces of the Born charges are left out in every cell, and the levels there are smeared by 0.05 eV. A mode's diffusivity sums its couplings to the others by the heat flux, and we gave that sum's delta function a Gaussian's standard deviation of 0.4 to 0.43 meV, which is four spacings of the lower half of the modes. The modes have Bose–Einstein statistics, and the structure is frozen at every temperature. Anharmonicity, the long free paths of sound waves, any electrons' heat and a film's interfaces are left out.", "known_error": "It usually reads low, and it failed its check on changes. For about 35 chalcogenide glasses and films at room temperature, it gave a median of about 0.75 of the measured value, and 0.6 to 1.15 for eight in ten. Most bulk selenides read about 0.7, as did Ge₂Sb₂Te₅, the best-measured film, while one laboratory's films and two Te-rich glasses mostly read high. It followed the changes among bulk Ge–Ga–Se glasses, but among like tellurides it did worse than assuming none. Other temperatures are unchecked, and many such glasses soften or crystallise below 600 K.", "numerical_tests": "In tests on about ten chalcogenide cells, another k-point moved the value at 300 K by up to 4%, and the recommended 500 eV by about 1% at most. Leaving out the Born charges' forces lowered it by 2 to 6%. VASP's force constants, with our own sum, gave 7% more in one cell. Twice the atoms moved GeSe₂'s by −1 ± 3%.", "at_300_k_w_per_m_k": 0.185, "its_standard_error_over_the_cells": 0.004, "by_cell_at_300_k_w_per_m_k": {"1": 0.195, "2": 0.184, "3": 0.188, "4": 0.172, "5": 0.197, "6": 0.177}, "thermal_diffusivity_at_300_k_mm2_per_s": 0.129, "by_temperature_w_per_m_k": {"100 K": 0.168, "150 K": 0.178, "200 K": 0.182, "250 K": 0.184, "300 K": 0.185, "400 K": 0.187, "500 K": 0.187, "600 K": 0.187}, "notes_on_the_results": {"cautions": ["Cell 6: Its response to a field was very uneven, or off by over 10% by the program's estimate, so it was run again without the field."]}}, "minimum_thermal_conductivity": {"method": "Cahill and Pohl's formula, for comparison, with the speeds of sound from Voigt's averages of VASP's r²SCAN+rVV10 elastic constants. For those a learned potential proposed how the ions follow a strain.", "known_error": "It reads high. For about 35 chalcogenides, the value at 300 K was a median 1.3 times the measured one, and 1.1 to 2.1 for eight in ten. Such cells' Young's moduli average about 14% under the measured ones, so the speeds are probably a little low.", "longitudinal_and_transverse_speeds_km_per_s": [3.03, 1.69], "at_300_k_w_per_m_k": 0.38, "at_high_temperature_w_per_m_k": 0.39}, "thermodynamics": {"method": "Our harmonic sums over the same r²SCAN+rVV10 modes of our DFT code, at constant volume.", "known_error": "They weren't checked against measurements. They leave out anharmonicity, expansion, the glass transition and the configurational entropy.", "heat_capacity_j_per_g_k": {"100 K": 0.2, "150 K": 0.236, "200 K": 0.252, "250 K": 0.261, "300 K": 0.266, "400 K": 0.271, "500 K": 0.273, "600 K": 0.274}, "vibrational_entropy_at_300_k_j_per_k_and_mole_of_atoms": 41.1, "zero_point_energy_mev_per_atom": 25.0}, "vibrations": {"method": "Our sums over the same harmonic r²SCAN+rVV10 modes and Allen–Feldman diffusivities of our DFT code, with the cells pooled. A participation ratio is 1 where all atoms share a mode's energy equally.", "known_error": "They weren't checked against measurements. In four cells of various glasses, VASP's wavenumbers agreed within about 5 cm⁻¹ (root mean square). So small a cell describes the lowest band poorly, and overstates a localised mode's participation ratio.", "columns": ["per cent of the modes", "their mean diffusivity in mm²/s", "per cent of the conductivity at 300 K", "their mean participation ratio at Γ"], "by_wavenumber_per_cm": {"0 to 20": [1.0, 0.887, 7.1, 0.28], "20 to 40": [6.6, 0.356, 18.8, 0.43], "40 to 60": [11.1, 0.256, 22.9, 0.48], "60 to 80": [13.0, 0.202, 21.0, 0.51], "80 to 100": [10.1, 0.149, 12.0, 0.44], "100 to 120": [6.6, 0.102, 5.3, 0.35], "120 to 140": [6.0, 0.063, 3.0, 0.26], "140 to 160": [7.7, 0.051, 3.0, 0.23], "160 to 180": [7.4, 0.035, 2.0, 0.19], "180 to 200": [6.5, 0.029, 1.4, 0.16], "200 to 220": [7.2, 0.026, 1.4, 0.15], "220 to 240": [6.4, 0.022, 1.0, 0.14], "240 to 260": [5.4, 0.016, 0.6, 0.1], "260 to 280": [3.5, 0.009, 0.2, 0.07], "280 to 300": [1.2, 0.006, 0.0, 0.05], "300 to 320": [0.2, 0.001, 0.0, 0.03]}}, "run_times": ["r²SCAN+rVV10 relaxation, perturbation theory and Allen–Feldman sums in our DFT code, 6 runs (97 to 103 atoms): 2,608 to 4,532 s each on 16 vCPUs (AMD EPYC).", "r²SCAN+rVV10 relaxation, perturbation theory with a field and Allen–Feldman sums in our DFT code (103 atoms): 3,639 s on 16 vCPUs (AMD EPYC)."]}